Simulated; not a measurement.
{"formula": "Pd8In2Se", "space_group": "Immm", "property": "Bader charges", "method": {"name": "r²SCAN, with Bader's analysis of the density", "program": "our DFT code", "known_error": "In our tests on over 100 crystals, our DFT code's and VASP's mean charges of an element differed by 0.01 e in the median, and by about 0.3 e at most, in perchlorates, where our DFT code's match a calculation with all the electrons."}, "notes": ["Sites are numbered by element in the order of the structure's list, and are given only where an element's atoms differ by 0.05 e or more.", "A Bader charge is not an oxidation state: in a salt it's usually smaller, and in an alloy it also counts how the atoms share the space.", "Our own script averages the atoms' charges, and gives any maximum of the density on a bond between two like atoms of a non-metal or metalloid to those atoms.", "Electrons between the atoms, as in an electride, count as an atom's unless the density has a maximum there."], "caution": "The crystal's structure or ground state is in some doubt; see the notes after the results.", "structure": {"cell": {"a": 4.598, "b": 5.733, "c": 13.728}, "sites": [["Pd", "4g", 0, 0.249, 0], ["Pd", "4i", 0, 0, 0.1859], ["Pd", "8l", 0, 0.2423, 0.3602], ["In", "4j", 0.5, 0, 0.3176], ["Se", "2b", 0, 0.5, 0.5]], "relaxed_in": "r²SCAN", "starting_structure": "a calculated one from the Alexandria database"}, "values": {"mean_charges_e": {"Pd": -0.19, "In": 0.82, "Se": -0.12}, "charges_of_unlike_sites_e": {"Pd1": -0.1, "Pd2": -0.25, "Pd3": -0.2}, "mean_basin_volumes_Å3": {"Pd": 16.9, "In": 14.9, "Se": 15.6}}, "ground_state": {"method": "r²SCAN", "program": "our DFT code", "energy_above_hull_meV_per_atom": 56, "magnetic_order": "none"}, "notes_on_the_results": {"notes": ["The remaining notes are on the crystal's structure and ground state.", "The crystal lies 56 meV per atom above another structure of this formula, one from the Materials Project in space group P4/mmm."]}, "run_times": {"this_property": ["Our DFT code, r²SCAN single point with Bader charges (11 atoms, 480 k-points): 67 s on 4 vCPUs (Intel Xeon)."]}}